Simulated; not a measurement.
{"material": "amorphous La₀.₉Be₀.₁O₀.₈₈N₀.₃₈ on GaN", "family": "amorphous insulators on GaN and silicon carbide", "design": {"channel": "GaN", "host": "La", "guest": "Be", "share": 0.1, "nitrogen": 0.3}, "what": "one periodic stack of amorphous La₀.₉Be₀.₁O₀.₈₈N₀.₃₈ and GaN(0001), with two interfaces", "formula": "Be5Ga120La42H18N140O47", "method": "Quenched from the melt with the learned potential PET-MAD, and partly relaxed in r²SCAN with the channel's inner planes held. The barriers use this stack's line-up, HSE06 edges for the channel, and dielectric-dependent PBE0 edges for the vibrating glass. The channel is two mirrored halves, whose backs are capped with hydrogen and face each other across a gap.", "check_against_measurements": {"summary": "Barriers for holes were compared with 18 photoemission values from three groups, mostly of simple oxides on GaN. A change of insulator within one group's values was 0.63 eV off, against 1.03 eV for predicting no change, but among the metal oxides alone it was hardly better than predicting no change. Barriers for electrons failed the same check (1.6 eV off, no better than no change), and oxynitrides, the interface's own dipole and the other properties are unchecked.", "properties": {"barrier for holes": {"bar": "missed, with an error in a change of 0.63 eV, where 0.5 was allowed and predicting no change gives 1.03", "least_change_taken_as_resolved": "0.65 eV"}}, "failed": {"barrier for electrons": "an error in a change of 1.63 eV, against a bar of 0.50 and 1.60 for predicting no change"}}, "known_limit": "Against 12 measured cases on GaN and SiC, ten of this method's conduction edges were within about 0.8 eV, as often high as low. MgO's was about 3 eV too low, and that of an oxide of Al and Ti 1.5 eV too high. So a change in the barrier for electrons between insulators was no better than predicting none.", "caveats": ["By our own rule, a cell is partly crystallised if its cations' strongest Bragg peak is over half a perfect crystal's. Glassy ones have 0.15 to 0.4 of it, and some lie between.", "The hybrid's gaps of these glasses can miss those of real films by about 2 eV either way. Silica's is 9.9 eV against a measured 8.9 (Afanas'ev and Stesmans, 2000), and MgO's barriers on GaN are 2.3 eV for holes and 0.1 for electrons, against a measured 1.2 and 2.8 (Supardan and colleagues, 2019)."], "against_photoemission": "This very pair wasn't compared. In the check's La₂O₃ on GaN, the barrier for holes is 0.97 eV below one group's measured value. Nitrogen moves the valence edge, and this design may miss by another amount.", "quench_ps": 13.8, "partly_crystallised": false, "strongest_bragg_peak_of_the_cations": 0.234, "barriers_ev": {"electrons": 1.483, "holes": -1.476}, "r2scan_gap_at_one_k_point_ev": 0.684, "largest_force_left_ev_angstrom": 0.335, "structure_from_learned_potential": {"lattice_angstrom": [[9.567, 5.524, 0.0], [-9.567, 5.524, 0.0], [0.0, 0.0, 50.476]], "sites_fractional": [["Ga", 0.0043, 0.5031, 0.5472], ["Ga", 0.1681, 0.8339, 0.557], ["Ga", 0.9873, 0.9857, 0.5571], ["Ga", 0.1709, 0.3419, 0.5591], ["Ga", 0.3421, 0.6652, 0.5487], ["Ga", 0.34, 0.1615, 0.5606], ["Ga", 0.5049, 0.4994, 0.5579], ["Ga", 0.6916, 0.835, 0.557], ["Ga", 0.5094, 0.9957, 0.5584], ["Ga", 0.6681, 0.3348, 0.5487], ["Ga", 0.8388, 0.6916, 0.5562], ["Ga", 0.8384, 0.1759, 0.5562], ["N", 0.1747, 0.6695, 0.5428], ["N", 0.3408, 0.9967, 0.545], ["N", 0.1667, 0.165, 0.5486], ["N", 0.3388, 0.4963, 0.5429], ["N", 0.5133, 0.8314, 0.544], ["N", 0.4985, 0.3308, 0.5437], ["N", 0.6628, 0.6594, 0.5419], ["N", 0.837, 0.0125, 0.5424], ["N", 0.668, 0.1673, 0.5431], ["N", 0.8369, 0.5099, 0.5458], ["N", 0.0114, 0.8367, 0.5408], ["N", 0.0057, 0.3369, 0.542], ["Ga", 0.1691, 0.6704, 0.5027], ["Ga", 0.3345, 0.0003, 0.5058], ["Ga", 0.1664, 0.1654, 0.5065], ["Ga", 0.334, 0.4972, 0.5038], ["Ga", 0.5045, 0.8357, 0.5042], ["Ga", 0.4965, 0.3327, 0.5042], ["Ga", 0.665, 0.6657, 0.5041], ["Ga", 0.8339, 0.001, 0.5042], ["Ga", 0.6665, 0.1639, 0.5038], ["Ga", 0.8329, 0.5031, 0.503], ["Ga", 0.0018, 0.8345, 0.5035], ["Ga", 0.0008, 0.3303, 0.5033], ["N", 0.0, 0.5, 0.4917], ["N", 0.1667, 0.8333, 0.4917], ["N", 0.0, 0.0, 0.4917], ["N", 0.1667, 0.3333, 0.4917], ["N", 0.3333, 0.6667, 0.4917], ["N", 0.3333, 0.1667, 0.4917], ["N", 0.5, 0.5, 0.4917], ["N", 0.6667, 0.8333, 0.4917], ["N", 0.5, 0.0, 0.4917], ["N", 0.6667, 0.3333, 0.4917], ["N", 0.8333, 0.6667, 0.4917], ["N", 0.8333, 0.1667, 0.4917], ["Ga", 0.0, 0.5, 0.453], ["Ga", 0.1667, 0.8333, 0.453], ["Ga", 0.0, 0.0, 0.453], ["Ga", 0.1667, 0.3333, 0.453], ["Ga", 0.3333, 0.6667, 0.453], ["Ga", 0.3333, 0.1667, 0.453], ["Ga", 0.5, 0.5, 0.453], ["Ga", 0.6667, 0.8333, 0.453], ["Ga", 0.5, 0.0, 0.453], ["Ga", 0.6667, 0.3333, 0.453], ["Ga", 0.8333, 0.6667, 0.453], ["Ga", 0.8333, 0.1667, 0.453], ["N", 0.1667, 0.6667, 0.4403], ["N", 0.3333, 1.0, 0.4403], ["N", 0.1667, 0.1667, 0.4403], ["N", 0.3333, 0.5, 0.4403], ["N", 0.5, 0.8333, 0.4403], ["N", 0.5, 0.3333, 0.4403], ["N", 0.6667, 0.6667, 0.4403], ["N", 0.8333, 1.0, 0.4403], ["N", 0.6667, 0.1667, 0.4403], ["N", 0.8333, 0.5, 0.4403], ["N", 0.0, 0.8333, 0.4403], ["N", 1.0, 0.3333, 0.4403], ["Ga", 0.1667, 0.6667, 0.4015], ["Ga", 0.3333, 1.0, 0.4015], ["Ga", 0.1667, 0.1667, 0.4015], ["Ga", 0.3333, 0.5, 0.4015], ["Ga", 0.5, 0.8333, 0.4015], ["Ga", 0.5, 0.3333, 0.4015], ["Ga", 0.6667, 0.6667, 0.4015], ["Ga", 0.8333, 1.0, 0.4015], ["Ga", 0.6667, 0.1667, 0.4015], ["Ga", 0.8333, 0.5, 0.4015], ["Ga", 0.0, 0.8333, 0.4015], ["Ga", 1.0, 0.3333, 0.4015], ["N", 0.0, 0.5, 0.3888], ["N", 0.1667, 0.8333, 0.3888], ["N", 0.0, 0.0, 0.3888], ["N", 0.1667, 0.3333, 0.3888], ["N", 0.3333, 0.6667, 0.3888], ["N", 0.3333, 0.1667, 0.3888], ["N", 0.5, 0.5, 0.3888], ["N", 0.6667, 0.8333, 0.3888], ["N", 0.5, 0.0, 0.3888], ["N", 0.6667, 0.3333, 0.3888], ["N", 0.8333, 0.6667, 0.3888], ["N", 0.8333, 0.1667, 0.3888], ["Ga", 0.0, 0.5, 0.35], ["Ga", 0.1667, 0.8333, 0.35], ["Ga", 0.0, 0.0, 0.35], ["Ga", 0.1667, 0.3333, 0.35], ["Ga", 0.3333, 0.6667, 0.35], ["Ga", 0.3333, 0.1667, 0.35], ["Ga", 0.5, 0.5, 0.35], ["Ga", 0.6667, 0.8333, 0.35], ["Ga", 0.5, 0.0, 0.35], ["Ga", 0.6667, 0.3333, 0.35], ["Ga", 0.8333, 0.6667, 0.35], ["Ga", 0.8333, 0.1667, 0.35], ["N", 0.1667, 0.6667, 0.3374], ["N", 0.3333, 1.0, 0.3374], ["N", 0.1667, 0.1667, 0.3374], ["N", 0.3333, 0.5, 0.3374], ["N", 0.5, 0.8333, 0.3374], ["N", 0.5, 0.3333, 0.3374], ["N", 0.6667, 0.6667, 0.3374], ["N", 0.8333, 1.0, 0.3374], ["N", 0.6667, 0.1667, 0.3374], ["N", 0.8333, 0.5, 0.3374], ["N", 0.0, 0.8333, 0.3374], ["N", 1.0, 0.3333, 0.3374], ["H", 0.3333, 1.0, 0.3172], ["H", 0.1667, 0.1667, 0.3172], ["H", 0.3333, 0.5, 0.3172], ["H", 0.5, 0.8333, 0.3172], ["H", 0.6667, 0.6667, 0.3172], ["H", 0.6667, 0.1667, 0.3172], ["H", 0.8333, 0.5, 0.3172], ["H", 0.0, 0.8333, 0.3172], ["H", 1.0, 0.3333, 0.3172], ["Ga", 0.9935, 0.4991, 0.998], ["Ga", 0.1674, 0.8535, 0.0023], ["Ga", 0.0152, 0.9973, 0.002], ["Ga", 0.1654, 0.337, 0.9992], ["Ga", 0.3312, 0.6681, 0.996], ["Ga", 0.3163, 0.1508, 0.0001], ["Ga", 0.4955, 0.4956, 0.0001], ["Ga", 0.6682, 0.8321, 0.9979], ["Ga", 0.5042, 0.998, 0.0076], ["Ga", 0.6588, 0.3235, 0.9989], ["Ga", 0.8385, 0.6722, 0.999], ["Ga", 0.8374, 0.1626, 0.0023], ["N", 0.1651, 0.6743, 0.0095], ["N", 0.3416, 0.0027, 0.0151], ["N", 0.1661, 0.1744, 0.0141], ["N", 0.3315, 0.5043, 0.0116], ["N", 0.4995, 0.8283, 0.0118], ["N", 0.4902, 0.323, 0.0112], ["N", 0.6656, 0.6648, 0.0112], ["N", 0.8396, 0.9939, 0.0123], ["N", 0.6701, 0.1655, 0.0135], ["N", 0.8253, 0.4962, 0.0112], ["N", 0.9953, 0.8278, 0.0158], ["N", 0.0, 0.3373, 0.0122], ["Ga", 0.1666, 0.6671, 0.0503], ["Ga", 0.3333, 0.0007, 0.0536], ["Ga", 0.1666, 0.1685, 0.0523], ["Ga", 0.3329, 0.5004, 0.0508], ["Ga", 0.4997, 0.8298, 0.0518], ["Ga", 0.4988, 0.332, 0.0509], ["Ga", 0.6673, 0.6667, 0.0507], ["Ga", 0.8341, 0.9981, 0.0514], ["Ga", 0.6687, 0.1688, 0.0527], ["Ga", 0.8327, 0.5001, 0.0506], ["Ga", 0.9983, 0.832, 0.0533], ["Ga", 0.0012, 0.3348, 0.0513], ["N", 0.0, 0.5, 0.0641], ["N", 0.1667, 0.8333, 0.0641], ["N", 0.0, 0.0, 0.0641], ["N", 0.1667, 0.3333, 0.0641], ["N", 0.3333, 0.6667, 0.0641], ["N", 0.3333, 0.1667, 0.0641], ["N", 0.5, 0.5, 0.0641], ["N", 0.6667, 0.8333, 0.0641], ["N", 0.5, 0.0, 0.0641], ["N", 0.6667, 0.3333, 0.0641], ["N", 0.8333, 0.6667, 0.0641], ["N", 0.8333, 0.1667, 0.0641], ["Ga", 0.0, 0.5, 0.1029], ["Ga", 0.1667, 0.8333, 0.1029], ["Ga", 0.0, 0.0, 0.1029], ["Ga", 0.1667, 0.3333, 0.1029], ["Ga", 0.3333, 0.6667, 0.1029], ["Ga", 0.3333, 0.1667, 0.1029], ["Ga", 0.5, 0.5, 0.1029], ["Ga", 0.6667, 0.8333, 0.1029], ["Ga", 0.5, 0.0, 0.1029], ["Ga", 0.6667, 0.3333, 0.1029], ["Ga", 0.8333, 0.6667, 0.1029], ["Ga", 0.8333, 0.1667, 0.1029], ["N", 0.1667, 0.6667, 0.1156], ["N", 0.3333, 1.0, 0.1156], ["N", 0.1667, 0.1667, 0.1156], ["N", 0.3333, 0.5, 0.1156], ["N", 0.5, 0.8333, 0.1156], ["N", 0.5, 0.3333, 0.1156], ["N", 0.6667, 0.6667, 0.1156], ["N", 0.8333, 1.0, 0.1156], ["N", 0.6667, 0.1667, 0.1156], ["N", 0.8333, 0.5, 0.1156], ["N", 0.0, 0.8333, 0.1156], ["N", 1.0, 0.3333, 0.1156], ["Ga", 0.1667, 0.6667, 0.1544], ["Ga", 0.3333, 1.0, 0.1544], ["Ga", 0.1667, 0.1667, 0.1544], ["Ga", 0.3333, 0.5, 0.1544], ["Ga", 0.5, 0.8333, 0.1544], ["Ga", 0.5, 0.3333, 0.1544], ["Ga", 0.6667, 0.6667, 0.1544], ["Ga", 0.8333, 1.0, 0.1544], ["Ga", 0.6667, 0.1667, 0.1544], ["Ga", 0.8333, 0.5, 0.1544], ["Ga", 0.0, 0.8333, 0.1544], ["Ga", 1.0, 0.3333, 0.1544], ["N", 0.0, 0.5, 0.167], ["N", 0.1667, 0.8333, 0.167], ["N", 0.0, 0.0, 0.167], ["N", 0.1667, 0.3333, 0.167], ["N", 0.3333, 0.6667, 0.167], ["N", 0.3333, 0.1667, 0.167], ["N", 0.5, 0.5, 0.167], ["N", 0.6667, 0.8333, 0.167], ["N", 0.5, 0.0, 0.167], ["N", 0.6667, 0.3333, 0.167], ["N", 0.8333, 0.6667, 0.167], ["N", 0.8333, 0.1667, 0.167], ["Ga", 0.0, 0.5, 0.2058], ["Ga", 0.1667, 0.8333, 0.2058], ["Ga", 0.0, 0.0, 0.2058], ["Ga", 0.1667, 0.3333, 0.2058], ["Ga", 0.3333, 0.6667, 0.2058], ["Ga", 0.3333, 0.1667, 0.2058], ["Ga", 0.5, 0.5, 0.2058], ["Ga", 0.6667, 0.8333, 0.2058], ["Ga", 0.5, 0.0, 0.2058], ["Ga", 0.6667, 0.3333, 0.2058], ["Ga", 0.8333, 0.6667, 0.2058], ["Ga", 0.8333, 0.1667, 0.2058], ["N", 0.1667, 0.6667, 0.2185], ["N", 0.3333, 1.0, 0.2185], ["N", 0.1667, 0.1667, 0.2185], ["N", 0.3333, 0.5, 0.2185], ["N", 0.5, 0.8333, 0.2185], ["N", 0.5, 0.3333, 0.2185], ["N", 0.6667, 0.6667, 0.2185], ["N", 0.8333, 1.0, 0.2185], ["N", 0.6667, 0.1667, 0.2185], ["N", 0.8333, 0.5, 0.2185], ["N", 0.0, 0.8333, 0.2185], ["N", 1.0, 0.3333, 0.2185], ["H", 0.3333, 1.0, 0.2387], ["H", 0.1667, 0.1667, 0.2387], ["H", 0.3333, 0.5, 0.2387], ["H", 0.5, 0.8333, 0.2387], ["H", 0.6667, 0.6667, 0.2387], ["H", 0.6667, 0.1667, 0.2387], ["H", 0.8333, 0.5, 0.2387], ["H", 0.0, 0.8333, 0.2387], ["H", 1.0, 0.3333, 0.2387], ["La", 0.8539, 0.2981, 0.9354], ["La", 0.1243, 0.1254, 0.94], ["O", 0.2866, 0.3245, 0.6527], ["O", 0.5583, 0.2076, 0.8185], ["La", 0.3777, 0.4775, 0.8062], ["O", 0.3492, 0.102, 0.7561], ["O", 0.1217, 0.119, 0.6941], ["O", 0.5942, 0.4115, 0.6645], ["La", 0.6116, 0.1395, 0.861], ["La", 0.5866, 0.3523, 0.6202], ["La", 0.2355, 0.8412, 0.8788], ["O", 0.3213, 0.9521, 0.6993], ["La", 0.1799, 0.1755, 0.7414], ["Be", 0.468, 0.7793, 0.8548], ["La", 0.5576, 0.016, 0.6853], ["N", 0.8252, 0.1223, 0.6885], ["N", 0.5737, 0.1398, 0.645], ["O", 0.9453, 0.6534, 0.7948], ["La", 0.8854, 0.9521, 0.6867], ["O", 0.5174, 0.6497, 0.6604], ["O", 0.7205, 0.5772, 0.7391], ["O", 0.1694, 0.3277, 0.962], ["N", 0.381, 0.4205, 0.849], ["O", 0.099, 0.6367, 0.8502], ["La", 0.3623, 0.899, 0.7438], ["La", 0.3297, 0.0955, 0.803], ["N", 0.0214, 0.7195, 0.9048], ["N", 0.804, 0.3526, 0.7654], ["La", 0.4724, 0.1507, 0.9245], ["N", 0.1685, 0.9953, 0.9747], ["La", 0.6966, 0.5146, 0.9428], ["O", 0.1733, 0.96, 0.8391], ["La", 0.2895, 0.551, 0.7382], ["La", 0.777, 0.3582, 0.6749], ["O", 0.8297, 0.1387, 0.9666], ["N", 0.5455, 0.8102, 0.7569], ["N", 0.8415, 0.836, 0.581], ["N", 0.9343, 0.0607, 0.7546], ["N", 0.6258, 0.938, 0.8511], ["La", 0.3474, 0.4935, 0.9346], ["O", 0.6256, 0.6312, 0.912], ["La", 0.0892, 0.3101, 0.6754], ["La", 0.2491, 0.1808, 0.8669], ["La", 0.5593, 0.8978, 0.8029], ["N", 0.632, 0.2259, 0.7107], ["N", 0.0637, 0.2113, 0.8496], ["O", 0.4079, 0.8176, 0.6549], ["La", 0.9332, 0.5751, 0.7448], ["O", 0.3515, 0.9017, 0.7919], ["O", 0.8799, 0.7089, 0.9625], ["La", 0.5702, 0.3144, 0.7452], ["La", 0.0161, 0.1953, 0.804], ["N", 0.404, 0.3583, 0.7172], ["O", 0.1358, 0.8052, 0.5925], ["La", 0.1777, 0.6731, 0.8034], ["O", 0.4038, 0.0959, 0.8795], ["O", 0.4975, 0.4907, 0.9635], ["O", 0.8526, 0.2223, 0.5912], ["La", 0.1285, 0.7375, 0.9461], ["La", 0.1806, 0.7264, 0.6788], ["Be", 0.7426, 0.893, 0.8413], ["La", 0.3569, 0.1983, 0.6815], ["O", 0.5133, 0.4922, 0.5942], ["N", 0.3935, 0.6982, 0.8834], ["O", 0.8329, 0.5216, 0.6216], ["N", 0.7876, 0.8805, 0.8107], ["O", 0.0959, 0.3519, 0.7226], ["N", 0.1832, 0.6713, 0.7528], ["La", 0.8981, 0.504, 0.878], ["La", 0.8517, 0.203, 0.7345], ["O", 0.3934, 0.1594, 0.5951], ["O", 0.8321, 0.3102, 0.8468], ["O", 0.1835, 0.4263, 0.5913], ["N", 0.2348, 0.2471, 0.7886], ["O", 0.7665, 0.5658, 0.8475], ["La", 0.9326, 0.7936, 0.8297], ["La", 0.7803, 0.4069, 0.8104], ["O", 0.5387, 0.9662, 0.593], ["O", 0.1699, 0.5277, 0.6489], ["O", 0.6435, 0.2943, 0.9624], ["O", 0.8754, 0.0202, 0.9281], ["La", 0.5134, 0.8486, 0.9215], ["N", 0.4192, 0.7219, 0.7053], ["La", 0.9387, 0.7823, 0.6218], ["O", 0.9571, 0.5507, 0.6971], ["La", 0.9003, 0.1231, 0.88], ["O", 0.6481, 0.0923, 0.9104], ["O", 0.981, 0.4977, 0.9613], ["O", 0.1485, 0.445, 0.809], ["Be", 0.4466, 0.724, 0.6729], ["O", 0.3272, 0.2759, 0.9175], ["La", 0.5851, 0.5643, 0.6966], ["La", 0.7476, 0.0671, 0.6256], ["La", 0.3642, 0.5174, 0.6272], ["O", 0.714, 0.3781, 0.9084], ["La", 0.5831, 0.5999, 0.8674], ["O", 0.1348, 0.8441, 0.6475], ["N", 0.3374, 0.9062, 0.9244], ["O", 0.6978, 0.8045, 0.7143], ["O", 0.8064, 0.8471, 0.8655], ["Be", 0.7893, 1.0, 0.9531], ["La", 0.878, 0.8225, 0.9087], ["La", 0.0053, 0.4532, 0.6135], ["O", 0.9096, 0.2893, 0.6438], ["Be", 0.5581, 0.7894, 0.7253], ["O", 0.0076, 0.3622, 0.8974], ["La", 0.1924, 0.4799, 0.8588], ["La", 0.772, 0.8198, 0.7612], ["N", 0.4017, 0.6966, 0.8259], ["La", 0.3575, 0.9501, 0.6204], ["O", 0.6675, 0.8594, 0.9617], ["O", 0.0674, 0.0412, 0.896], ["O", 0.3289, 0.6705, 0.9589], ["O", 0.8611, 0.9285, 0.642]]}, "structure_after_r2scan": {"lattice_angstrom": [[9.567, 5.524, 0.0], [-9.567, 5.524, 0.0], [0.0, 0.0, 50.476]], "sites_fractional": [["Ga", 0.0051, 0.5028, 0.5487], ["Ga", 0.1635, 0.8302, 0.5571], ["Ga", 0.9817, 0.9833, 0.5571], ["Ga", 0.1705, 0.3483, 0.5568], ["Ga", 0.321, 0.6426, 0.5564], ["Ga", 0.3346, 0.1603, 0.5603], ["Ga", 0.5008, 0.4983, 0.5575], ["Ga", 0.6843, 0.8305, 0.5576], ["Ga", 0.5027, 0.9892, 0.5591], ["Ga", 0.6658, 0.3311, 0.5496], ["Ga", 0.8372, 0.6904, 0.5565], ["Ga", 0.8361, 0.1742, 0.5569], ["N", 0.1715, 0.6689, 0.5421], ["N", 0.3368, 0.9955, 0.545], ["N", 0.1618, 0.1657, 0.5486], ["N", 0.339, 0.4929, 0.5411], ["N", 0.4999, 0.8182, 0.5463], ["N", 0.4974, 0.3291, 0.5439], ["N", 0.662, 0.6576, 0.5418], ["N", 0.8312, 0.0093, 0.5425], ["N", 0.6645, 0.1632, 0.5434], ["N", 0.835, 0.5068, 0.5455], ["N", 0.0083, 0.8364, 0.5408], ["N", 0.0015, 0.3346, 0.5415], ["Ga", 0.1703, 0.6703, 0.5036], ["Ga", 0.3341, 0.9995, 0.5061], ["Ga", 0.1656, 0.1659, 0.5067], ["Ga", 0.3346, 0.4997, 0.5038], ["Ga", 0.5004, 0.8303, 0.5064], ["Ga", 0.4967, 0.3331, 0.5047], ["Ga", 0.665, 0.6655, 0.5043], ["Ga", 0.8328, 0.0007, 0.5046], ["Ga", 0.6658, 0.1631, 0.5044], ["Ga", 0.8333, 0.5031, 0.5038], ["Ga", 0.0017, 0.8343, 0.5037], ["Ga", 0.0002, 0.3308, 0.5034], ["N", 0.0, 0.5, 0.4917], ["N", 0.1667, 0.8333, 0.4917], ["N", 0.0, 0.0, 0.4917], ["N", 0.1667, 0.3333, 0.4917], ["N", 0.3333, 0.6667, 0.4917], ["N", 0.3333, 0.1667, 0.4917], ["N", 0.5, 0.5, 0.4917], ["N", 0.6667, 0.8333, 0.4917], ["N", 0.5, 0.0, 0.4917], ["N", 0.6667, 0.3333, 0.4917], ["N", 0.8333, 0.6667, 0.4917], ["N", 0.8333, 0.1667, 0.4917], ["Ga", 0.0, 0.5, 0.453], ["Ga", 0.1667, 0.8333, 0.453], ["Ga", 0.0, 0.0, 0.453], ["Ga", 0.1667, 0.3333, 0.453], ["Ga", 0.3333, 0.6667, 0.453], ["Ga", 0.3333, 0.1667, 0.453], ["Ga", 0.5, 0.5, 0.453], ["Ga", 0.6667, 0.8333, 0.453], ["Ga", 0.5, 0.0, 0.453], ["Ga", 0.6667, 0.3333, 0.453], ["Ga", 0.8333, 0.6667, 0.453], ["Ga", 0.8333, 0.1667, 0.453], ["N", 0.1667, 0.6667, 0.4403], ["N", 0.3333, 1.0, 0.4403], ["N", 0.1667, 0.1667, 0.4403], ["N", 0.3333, 0.5, 0.4403], ["N", 0.5, 0.8333, 0.4403], ["N", 0.5, 0.3333, 0.4403], ["N", 0.6667, 0.6667, 0.4403], ["N", 0.8333, 1.0, 0.4403], ["N", 0.6667, 0.1667, 0.4403], ["N", 0.8333, 0.5, 0.4403], ["N", 0.0, 0.8333, 0.4403], ["N", 1.0, 0.3333, 0.4403], ["Ga", 0.1667, 0.6667, 0.4015], ["Ga", 0.3333, 1.0, 0.4015], ["Ga", 0.1667, 0.1667, 0.4015], ["Ga", 0.3333, 0.5, 0.4015], ["Ga", 0.5, 0.8333, 0.4015], ["Ga", 0.5, 0.3333, 0.4015], ["Ga", 0.6667, 0.6667, 0.4015], ["Ga", 0.8333, 1.0, 0.4015], ["Ga", 0.6667, 0.1667, 0.4015], ["Ga", 0.8333, 0.5, 0.4015], ["Ga", 0.0, 0.8333, 0.4015], ["Ga", 1.0, 0.3333, 0.4015], ["N", 0.0, 0.5, 0.3888], ["N", 0.1667, 0.8333, 0.3888], ["N", 0.0, 0.0, 0.3888], ["N", 0.1667, 0.3333, 0.3888], ["N", 0.3333, 0.6667, 0.3888], ["N", 0.3333, 0.1667, 0.3888], ["N", 0.5, 0.5, 0.3888], ["N", 0.6667, 0.8333, 0.3888], ["N", 0.5, 0.0, 0.3888], ["N", 0.6667, 0.3333, 0.3888], ["N", 0.8333, 0.6667, 0.3888], ["N", 0.8333, 0.1667, 0.3888], ["Ga", 0.0, 0.5, 0.35], ["Ga", 0.1667, 0.8333, 0.35], ["Ga", 0.0, 0.0, 0.35], ["Ga", 0.1667, 0.3333, 0.35], ["Ga", 0.3333, 0.6667, 0.35], ["Ga", 0.3333, 0.1667, 0.35], ["Ga", 0.5, 0.5, 0.35], ["Ga", 0.6667, 0.8333, 0.35], ["Ga", 0.5, 0.0, 0.35], ["Ga", 0.6667, 0.3333, 0.35], ["Ga", 0.8333, 0.6667, 0.35], ["Ga", 0.8333, 0.1667, 0.35], ["N", 0.1667, 0.6667, 0.3374], ["N", 0.3333, 1.0, 0.3374], ["N", 0.1667, 0.1667, 0.3374], ["N", 0.3333, 0.5, 0.3374], ["N", 0.5, 0.8333, 0.3374], ["N", 0.5, 0.3333, 0.3374], ["N", 0.6667, 0.6667, 0.3374], ["N", 0.8333, 1.0, 0.3374], ["N", 0.6667, 0.1667, 0.3374], ["N", 0.8333, 0.5, 0.3374], ["N", 0.0, 0.8333, 0.3374], ["N", 1.0, 0.3333, 0.3374], ["H", 0.3333, 1.0, 0.3172], ["H", 0.1667, 0.1667, 0.3172], ["H", 0.3333, 0.5, 0.3172], ["H", 0.5, 0.8333, 0.3172], ["H", 0.6667, 0.6667, 0.3172], ["H", 0.6667, 0.1667, 0.3172], ["H", 0.8333, 0.5, 0.3172], ["H", 0.0, 0.8333, 0.3172], ["H", 1.0, 0.3333, 0.3172], ["Ga", 0.9895, 0.4983, 0.9973], ["Ga", 0.1671, 0.8567, 0.0013], ["Ga", 0.0165, 0.0007, 0.0012], ["Ga", 0.1667, 0.3397, 0.999], ["Ga", 0.3293, 0.6704, 0.9958], ["Ga", 0.3144, 0.154, 0.9994], ["Ga", 0.495, 0.4965, 0.0001], ["Ga", 0.6692, 0.8347, 0.997], ["Ga", 0.5044, 0.0003, 0.007], ["Ga", 0.6563, 0.3239, 0.9987], ["Ga", 0.837, 0.6742, 0.9997], ["Ga", 0.8403, 0.1643, 0.0015], ["N", 0.162, 0.6748, 0.0094], ["N", 0.3415, 0.0047, 0.0146], ["N", 0.1657, 0.1771, 0.0145], ["N", 0.3322, 0.5076, 0.0118], ["N", 0.5001, 0.8307, 0.0116], ["N", 0.4892, 0.3237, 0.0118], ["N", 0.6647, 0.6674, 0.0115], ["N", 0.8396, 0.9952, 0.0122], ["N", 0.6721, 0.1668, 0.0131], ["N", 0.823, 0.4968, 0.0116], ["N", 0.9967, 0.8312, 0.0158], ["N", 0.0003, 0.3395, 0.0123], ["Ga", 0.1659, 0.6673, 0.0496], ["Ga", 0.3332, 0.0008, 0.0529], ["Ga", 0.1665, 0.1687, 0.0521], ["Ga", 0.3328, 0.5008, 0.0505], ["Ga", 0.4998, 0.8298, 0.0512], ["Ga", 0.4982, 0.3317, 0.0506], ["Ga", 0.6669, 0.6672, 0.0504], ["Ga", 0.8343, 0.9982, 0.0509], ["Ga", 0.6692, 0.169, 0.0521], ["Ga", 0.8323, 0.5, 0.0504], ["Ga", 0.9988, 0.8326, 0.053], ["Ga", 0.0014, 0.3352, 0.0509], ["N", 0.0, 0.5, 0.0641], ["N", 0.1667, 0.8333, 0.0641], ["N", 0.0, 0.0, 0.0641], ["N", 0.1667, 0.3333, 0.0641], ["N", 0.3333, 0.6667, 0.0641], ["N", 0.3333, 0.1667, 0.0641], ["N", 0.5, 0.5, 0.0641], ["N", 0.6667, 0.8333, 0.0641], ["N", 0.5, 0.0, 0.0641], ["N", 0.6667, 0.3333, 0.0641], ["N", 0.8333, 0.6667, 0.0641], ["N", 0.8333, 0.1667, 0.0641], ["Ga", 0.0, 0.5, 0.1029], ["Ga", 0.1667, 0.8333, 0.1029], ["Ga", 0.0, 0.0, 0.1029], ["Ga", 0.1667, 0.3333, 0.1029], ["Ga", 0.3333, 0.6667, 0.1029], ["Ga", 0.3333, 0.1667, 0.1029], ["Ga", 0.5, 0.5, 0.1029], ["Ga", 0.6667, 0.8333, 0.1029], ["Ga", 0.5, 0.0, 0.1029], ["Ga", 0.6667, 0.3333, 0.1029], ["Ga", 0.8333, 0.6667, 0.1029], ["Ga", 0.8333, 0.1667, 0.1029], ["N", 0.1667, 0.6667, 0.1156], ["N", 0.3333, 1.0, 0.1156], ["N", 0.1667, 0.1667, 0.1156], ["N", 0.3333, 0.5, 0.1156], ["N", 0.5, 0.8333, 0.1156], ["N", 0.5, 0.3333, 0.1156], ["N", 0.6667, 0.6667, 0.1156], ["N", 0.8333, 1.0, 0.1156], ["N", 0.6667, 0.1667, 0.1156], ["N", 0.8333, 0.5, 0.1156], ["N", 0.0, 0.8333, 0.1156], ["N", 1.0, 0.3333, 0.1156], ["Ga", 0.1667, 0.6667, 0.1544], ["Ga", 0.3333, 1.0, 0.1544], ["Ga", 0.1667, 0.1667, 0.1544], ["Ga", 0.3333, 0.5, 0.1544], ["Ga", 0.5, 0.8333, 0.1544], ["Ga", 0.5, 0.3333, 0.1544], ["Ga", 0.6667, 0.6667, 0.1544], ["Ga", 0.8333, 1.0, 0.1544], ["Ga", 0.6667, 0.1667, 0.1544], ["Ga", 0.8333, 0.5, 0.1544], ["Ga", 0.0, 0.8333, 0.1544], ["Ga", 1.0, 0.3333, 0.1544], ["N", 0.0, 0.5, 0.167], ["N", 0.1667, 0.8333, 0.167], ["N", 0.0, 0.0, 0.167], ["N", 0.1667, 0.3333, 0.167], ["N", 0.3333, 0.6667, 0.167], ["N", 0.3333, 0.1667, 0.167], ["N", 0.5, 0.5, 0.167], ["N", 0.6667, 0.8333, 0.167], ["N", 0.5, 0.0, 0.167], ["N", 0.6667, 0.3333, 0.167], ["N", 0.8333, 0.6667, 0.167], ["N", 0.8333, 0.1667, 0.167], ["Ga", 0.0, 0.5, 0.2058], ["Ga", 0.1667, 0.8333, 0.2058], ["Ga", 0.0, 0.0, 0.2058], ["Ga", 0.1667, 0.3333, 0.2058], ["Ga", 0.3333, 0.6667, 0.2058], ["Ga", 0.3333, 0.1667, 0.2058], ["Ga", 0.5, 0.5, 0.2058], ["Ga", 0.6667, 0.8333, 0.2058], ["Ga", 0.5, 0.0, 0.2058], ["Ga", 0.6667, 0.3333, 0.2058], ["Ga", 0.8333, 0.6667, 0.2058], ["Ga", 0.8333, 0.1667, 0.2058], ["N", 0.1667, 0.6667, 0.2185], ["N", 0.3333, 1.0, 0.2185], ["N", 0.1667, 0.1667, 0.2185], ["N", 0.3333, 0.5, 0.2185], ["N", 0.5, 0.8333, 0.2185], ["N", 0.5, 0.3333, 0.2185], ["N", 0.6667, 0.6667, 0.2185], ["N", 0.8333, 1.0, 0.2185], ["N", 0.6667, 0.1667, 0.2185], ["N", 0.8333, 0.5, 0.2185], ["N", 0.0, 0.8333, 0.2185], ["N", 1.0, 0.3333, 0.2185], ["H", 0.3333, 1.0, 0.2387], ["H", 0.1667, 0.1667, 0.2387], ["H", 0.3333, 0.5, 0.2387], ["H", 0.5, 0.8333, 0.2387], ["H", 0.6667, 0.6667, 0.2387], ["H", 0.6667, 0.1667, 0.2387], ["H", 0.8333, 0.5, 0.2387], ["H", 0.0, 0.8333, 0.2387], ["H", 1.0, 0.3333, 0.2387], ["La", 0.8255, 0.2846, 0.934], ["La", 0.1032, 0.1321, 0.938], ["O", 0.2586, 0.3268, 0.6499], ["O", 0.5226, 0.2101, 0.8167], ["La", 0.3592, 0.5004, 0.8049], ["O", 0.3033, 0.0991, 0.7553], ["O", 0.0861, 0.1203, 0.6929], ["O", 0.5675, 0.4169, 0.6645], ["La", 0.5681, 0.1392, 0.8586], ["La", 0.5599, 0.3525, 0.6209], ["La", 0.1776, 0.8588, 0.8793], ["O", 0.2895, 0.9573, 0.6985], ["La", 0.1444, 0.1765, 0.7409], ["Be", 0.439, 0.7757, 0.8564], ["La", 0.5274, 0.0179, 0.6859], ["N", 0.7937, 0.1198, 0.6856], ["N", 0.5445, 0.1435, 0.6453], ["O", 0.9045, 0.6553, 0.7939], ["La", 0.8479, 0.9497, 0.6867], ["O", 0.492, 0.656, 0.6618], ["O", 0.6764, 0.5729, 0.7409], ["O", 0.1766, 0.3339, 0.9628], ["N", 0.3531, 0.4244, 0.8469], ["O", 0.0676, 0.6492, 0.8515], ["La", 0.3277, 0.9012, 0.7443], ["La", 0.2922, 0.1045, 0.8018], ["N", 0.9701, 0.6963, 0.9071], ["N", 0.7795, 0.3559, 0.7651], ["La", 0.4419, 0.1478, 0.9235], ["N", 0.167, 0.0048, 0.9743], ["La", 0.6976, 0.5146, 0.9425], ["O", 0.1369, 0.9638, 0.8368], ["La", 0.2465, 0.5507, 0.74], ["La", 0.7481, 0.3634, 0.6762], ["O", 0.849, 0.1434, 0.966], ["N", 0.4972, 0.797, 0.7585], ["N", 0.8374, 0.8349, 0.5807], ["N", 0.8987, 0.0642, 0.7575], ["N", 0.5906, 0.9373, 0.8534], ["La", 0.3554, 0.5048, 0.9343], ["O", 0.6012, 0.6153, 0.9145], ["La", 0.0607, 0.3104, 0.6749], ["La", 0.2159, 0.1887, 0.8655], ["La", 0.5228, 0.8993, 0.8042], ["N", 0.5975, 0.2258, 0.7115], ["N", 0.0265, 0.2001, 0.8479], ["O", 0.3831, 0.8203, 0.6551], ["La", 0.8974, 0.5791, 0.7453], ["O", 0.3199, 0.9115, 0.792], ["O", 0.8769, 0.7132, 0.9641], ["La", 0.5309, 0.3126, 0.7454], ["La", 0.995, 0.2228, 0.8023], ["N", 0.3714, 0.3556, 0.7162], ["O", 0.1233, 0.7954, 0.5921], ["La", 0.144, 0.6879, 0.8045], ["O", 0.3729, 0.1074, 0.8792], ["O", 0.4974, 0.483, 0.9643], ["O", 0.8585, 0.2304, 0.5913], ["La", 0.1042, 0.7301, 0.9448], ["La", 0.1536, 0.7314, 0.6803], ["Be", 0.6881, 0.8692, 0.8432], ["La", 0.326, 0.198, 0.6812], ["O", 0.4911, 0.4956, 0.5936], ["N", 0.385, 0.6775, 0.8844], ["O", 0.8093, 0.5271, 0.6192], ["N", 0.709, 0.8311, 0.8125], ["O", 0.0547, 0.355, 0.7213], ["N", 0.1466, 0.6789, 0.7523], ["La", 0.8668, 0.4966, 0.8769], ["La", 0.8168, 0.2015, 0.7352], ["O", 0.3758, 0.1604, 0.5951], ["O", 0.7947, 0.2953, 0.8451], ["O", 0.2015, 0.4999, 0.5831], ["N", 0.2155, 0.2759, 0.7857], ["O", 0.7367, 0.5582, 0.8467], ["La", 0.8877, 0.7887, 0.829], ["La", 0.7483, 0.4062, 0.8091], ["O", 0.5288, 0.9722, 0.5942], ["O", 0.1501, 0.5328, 0.6474], ["O", 0.6313, 0.2872, 0.9628], ["O", 0.8533, 0.0344, 0.9231], ["La", 0.4883, 0.8499, 0.9182], ["N", 0.3799, 0.7209, 0.7059], ["La", 0.9145, 0.7864, 0.623], ["O", 0.9223, 0.5682, 0.6963], ["La", 0.8515, 0.1267, 0.8745], ["O", 0.6154, 0.0934, 0.912], ["O", 0.9616, 0.4883, 0.9612], ["O", 0.1252, 0.4642, 0.8081], ["Be", 0.4168, 0.7269, 0.674], ["O", 0.2909, 0.2873, 0.9138], ["La", 0.5534, 0.5644, 0.6985], ["La", 0.731, 0.0785, 0.6275], ["La", 0.3492, 0.5296, 0.6283], ["O", 0.6788, 0.3696, 0.9073], ["La", 0.5524, 0.5786, 0.869], ["O", 0.1119, 0.846, 0.6468], ["N", 0.3071, 0.9001, 0.9215], ["O", 0.6591, 0.8103, 0.7158], ["O", 0.7672, 0.8394, 0.8666], ["Be", 0.783, 0.005, 0.9507], ["La", 0.8453, 0.8215, 0.9091], ["La", 0.9869, 0.4707, 0.6141], ["O", 0.8833, 0.3073, 0.644], ["Be", 0.5149, 0.7842, 0.7264], ["O", 0.9651, 0.3569, 0.8961], ["La", 0.181, 0.5009, 0.8589], ["La", 0.7296, 0.8169, 0.7625], ["N", 0.3575, 0.7046, 0.8283], ["La", 0.3381, 0.9521, 0.6214], ["O", 0.671, 0.8639, 0.9609], ["O", 0.071, 0.0029, 0.8984], ["O", 0.326, 0.6778, 0.9593], ["O", 0.8313, 0.9313, 0.6411]]}, "definitions": "The barrier for holes is the channel's valence edge less the insulator's, and that for electrons is the insulator's conduction edge less the channel's. By our own rule, the glass's valence edge passes over one filled level for every 20 anions, which in oxides usually puts it 0.2 to 0.7 eV under the highest, and with nitrogen can put it further. Its conduction edge passes over up to as many empty levels that are spread over fewer than ten atoms.", "run_times": ["r²SCAN and HSE06 on the channel's crystal (4 atoms): 11 s on 16 vCPUs (Intel Xeon).", "melt, quench and vibrations of the glass with PET-MAD, 6 runs (95 atoms): 793 to 861 s each on 4 vCPUs (Intel Xeon).", "r²SCAN relaxation of the glass in the DFT code, 6 runs (95 atoms): 405 to 905 s each on 16 vCPUs (Intel Xeon).", "levels of the glass in the DFT code, once with HSE06 and twice with dielectric-dependent PBE0, 6 runs (95 atoms): 478 to 584 s each on 16 vCPUs (Intel Xeon).", "melt and quench of the insulator on the channel with PET-MAD, 10 runs (282 atoms): 1,206 to 2,234 s each on 16 vCPUs (AMD EPYC).", "r²SCAN relaxation of the stack in the DFT code, 10 runs (372 atoms): 878 to 3,690 s each on 16 vCPUs (Intel Xeon)."]}